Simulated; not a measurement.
{"formula": "BaAu4Sn6", "space_group": "P-6m2", "property": "relaxed structure and formation energy", "method": {"name": "r²SCAN", "program": "dft", "known_error": "On alloys and other crystals with few anions or none in our tests, it missed measured formation enthalpies by 0.05 eV per atom and volumes by 1.5% on average. Its competing phases and elements may have used any of our builds. Put on one zero, their energies agreed within 0.13 meV per atom in nine of ten, but about one magnetic run in fifty ended in another state."}, "notes": ["A learned potential took the relaxation's first steps, and DFT finished it. No distortion of lower symmetry was looked for, except any that an order of spins or orbitals brings, so the crystal may be unstable against one.", "The values with spin–orbit coupling rest on a further run, with no atom moved. All the others leave it out.", "The hull is built from a list of measured and predicted phases of these elements, in the same method. Most of those were relaxed by a learned potential and then loosely by DFT, which in a few left the potential's cell as it was.", "In our tests the cohesive energies of 22 transition metals missed by 0.4 eV per atom on average, and a compound carries its elements' errors in proportion.", "The states at the Fermi level are averaged over about 0.1 eV.", "A label such as Au1 counts that element's sites, in the structure's order.", "The formation energy is relative to bcc Ba, fcc Au and grey Sn.", "Our list of phases has no other structure of this formula, so none was compared.", "r²SCAN puts grey tin, the reference for Sn, about 0.1 eV per atom too far below white tin, the metal (against the real difference in Mehl et al., arXiv:2010.07168). So a metal's formation energy can be about 0.1 eV too high for each Sn atom, as our fit to measured intermetallics also finds, with a wide scatter. That changes its energy above the hull only where elemental Sn is a competing phase."], "structure": {"cell": {"a": 8.483, "c": 4.4}, "sites": [["Ba", "1a", 0, 0, 0], ["Au", "1c", "1/3", "2/3", 0], ["Au", "3k", 0.8124, 0.1876, 0.5], ["Sn", "3j", 0.5372, 0.4628, 0], ["Sn", "3k", 0.2001, 0.7999, 0.5]], "relaxed_in": "r²SCAN", "before_relaxation": {"source": "a calculated one from the Alexandria database", "space_group": "P-6m2", "cell": {"a": 8.572, "c": 4.436}, "sites": [["Ba", "1a", 0, 0, 0], ["Au", "1c", "1/3", "2/3", 0], ["Au", "3k", 0.813, 0.187, 0.5], ["Sn", "3j", 0.538, 0.462, 0], ["Sn", "3k", 0.2008, 0.7992, 0.5]]}}, "values": {"formation_energy_eV_per_atom": -0.234, "energy_above_hull_meV_per_atom": 112, "cohesive_energy_eV_per_atom": 3.44, "band_gap_eV": 0.0, "states_at_fermi_level_per_eV_per_atom": 0.36, "unenhanced_sommerfeld_coefficient_mJ_per_K2_per_mol_of_atoms": 0.86, "density_g_per_cm3": 9.92, "volume_Å3_per_atom": 24.93, "magnetic_order": "none", "formation_energy_with_spin_orbit_eV_per_atom": -0.235, "band_gap_with_spin_orbit_eV": 0.0, "states_at_fermi_level_with_spin_orbit_per_eV_per_atom": 0.37, "dimensions_of_bonding": 3, "is_polar": false, "nearest_neighbours_Å": {"Au–Sn": 2.85, "Ba–Au": 3.53}, "neighbours": {"Ba": "6 Au at 3.53 Å and 6 Sn at 3.67 Å [6 more Sn at 4.28 Å]", "Au1": "9 Sn (6 at 2.94 and 3 at 3.00 Å) [tricapped trigonal prism]", "Au2": "6 Sn (2 at 2.85 and 4 at 2.99 Å) and 2 Ba at 3.53 Å", "Sn1": "5 Au (4 at 2.99 and 1 at 3.00 Å) and 6 Sn (2 at 3.30 and 4 at 3.43 Å)", "Sn2": "4 Au (2 at 2.85 and 2 at 2.94 Å), 6 Sn (2 at 3.39 and 4 at 3.43 Å) and 2 Ba at 3.67 Å [distorted cuboctahedron]"}, "shortest_distances_of_other_pairs_Å": {"Au–Au": 3.71}, "lowest_mixture_of_other_formulas": [{"formula": "Au2Sn3", "space_group": "Pnma", "share_of_atoms": 0.39, "formation_energy_eV_per_atom": -0.115, "structure_is_from": "our own calculations"}, {"formula": "BaAu2Sn2", "space_group": "P4/nmm", "share_of_atoms": 0.39, "formation_energy_eV_per_atom": -0.641}, {"formula": "BaAu4Sn12", "space_group": "Im-3", "share_of_atoms": 0.221, "formation_energy_eV_per_atom": -0.228, "structure_is_from": "OQMD"}], "energy_above_that_mixture_meV_per_atom": 112}, "notes_on_the_results": {"notes": ["No lower state came from starting with parallel spins."]}, "run_times": {"relaxation_and_ground_state": ["The learned potential PET-MAD, first guess at the structure, which DFT may not use (11 atoms): 15 s on 4 vCPUs (Intel Xeon).", "r²SCAN single point, 5 runs (11 atoms): from 13 s (200 k-points, light settings) to 28 s (200 k-points, spin-polarised, light settings) on 4 vCPUs (AMD EPYC), summing to 1.9 min.", "r²SCAN relaxation (11 atoms, 225 k-points, 7 steps): 17 s on 16 vCPUs (AMD EPYC).", "r²SCAN single point with band energies (11 atoms, 225 k-points, bands at 98 k-points): 21 s on 16 vCPUs (AMD EPYC).", "r²SCAN single point with density of states (11 atoms, 112 k-points, 896-point k-mesh for the density of states): 38 s on 4 vCPUs (AMD EPYC).", "r²SCAN+SOC single point with density of states (11 atoms, 112 k-points, 896-point k-mesh for the density of states): 41 s on 16 vCPUs (AMD EPYC).", "Together these used 32 vCPU-minutes."]}}